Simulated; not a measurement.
{"formula": "MgCo3P8O24", "space_group": "C2", "property": "Bader charges", "method": {"name": "r²SCAN+U (U = 2.3 eV on Co), with Bader's analysis of the density", "program": "our DFT code", "known_error": "In our tests on over 100 crystals, our DFT code's and VASP's mean charges of an element differed by 0.01 e in the median, and by about 0.3 e at most, in perchlorates, where our DFT code's match a calculation with all the electrons."}, "notes": ["Sites are numbered by element in the order of the structure's list, and are given only where an element's atoms differ by 0.05 e or more.", "A Bader charge is not an oxidation state: in a salt it's usually smaller, and in an alloy it also counts how the atoms share the space.", "Our own script averages the atoms' charges, and gives any maximum of the density on a bond between two like atoms of a non-metal or metalloid to those atoms.", "The remaining notes are on the crystal's structure and ground state.", "In our tests on oxides, the gap in r²SCAN with a U missed measured ones by 0.5 eV on average, and was about as often too wide as too narrow.", "r²SCAN+U can choose the wrong magnetic order, or give one to a crystal that really has none."], "structure": {"cell": {"a": 11.792, "b": 8.285, "c": 10.01, "beta": 119.03}, "sites": [["Mg", "2a", 0, 0.0053, 0], ["Co", "2b", 0, 0.8988, 0.5], ["Co", "4c", 0.2494, 0.203, 0.2497], ["P", "4c", 0.0089, 0.6919, 0.2272], ["P", "4c", 0.0099, 0.2155, 0.7281], ["P", "4c", 0.1963, 0.4629, 0.4457], ["P", "4c", 0.1976, 0.4446, 0.9469], ["O", "4c", 0.0288, 0.834, 0.1539], ["O", "4c", 0.0312, 0.0748, 0.6544], ["O", "4c", 0.0462, 0.193, 0.1659], ["O", "4c", 0.0476, 0.7113, 0.6666], ["O", "4c", 0.0757, 0.346, 0.3997], ["O", "4c", 0.0773, 0.5623, 0.9013], ["O", "4c", 0.1438, 0.5989, 0.316], ["O", "4c", 0.1447, 0.309, 0.8171], ["O", "4c", 0.1993, 0.0329, 0.0716], ["O", "4c", 0.2016, 0.8726, 0.5733], ["O", "4c", 0.2332, 0.3763, 0.0979], ["O", "4c", 0.233, 0.5307, 0.5971]], "relaxed_in": "r²SCAN+U (U = 2.3 eV on Co)", "starting_structure": "a guess, made by putting other elements into another crystal's structure, and relaxing or resizing it with learned potentials"}, "values": {"mean_charges_e": {"Mg": 1.8, "Co": 1.53, "P": 3.89, "O": -1.56}, "charges_of_unlike_sites_e": {"O1": -1.57, "O2": -1.52, "O3": -1.56, "O4": -1.52, "O5": -1.61, "O6": -1.61, "O7": -1.6, "O8": -1.6, "O9": -1.56, "O10": -1.52, "O11": -1.53, "O12": -1.53}, "mean_basin_volumes_Å3": {"Mg": 4.7, "Co": 9.1, "P": 2.8, "O": 15.5}}, "ground_state": {"method": "r²SCAN+U", "program": "our DFT code", "energy_above_hull_meV_per_atom": 0, "magnetic_order": "antiferromagnetic"}, "run_times": {"this_property": ["Our DFT code, r²SCAN+U single point with Bader charges (72 atoms, 60 k-points, spin-polarised): 12 min on 16 vCPUs (AMD EPYC)."]}}